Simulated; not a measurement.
{"formula": "CrNi3Cu", "space_group": "C2/c", "property": "relaxed structure and formation energy", "method": {"name": "r²SCAN", "program": "dft", "known_error": "On magnetic metals in our tests, it missed measured formation enthalpies by 0.08 eV per atom and volumes by 2% on average. Its competing phases and elements may have used any of our builds. Put on one zero, their energies agreed within 0.13 meV per atom in nine of ten, but about one magnetic run in fifty ended in another state."}, "notes": ["A learned potential took the relaxation's first steps, and DFT finished it. No distortion of lower symmetry was looked for, except any that an order of spins or orbitals brings, so the crystal may be unstable against one.", "The hull is built from a list of measured and predicted phases of these elements, in the same method. Most of those were relaxed by a learned potential and then loosely by DFT, which in a few left the potential's cell as it was.", "In our tests the cohesive energies of 22 transition metals missed by 0.4 eV per atom on average, and a compound carries its elements' errors in proportion.", "The states at the Fermi level are averaged over about 0.1 eV.", "A label such as Ni1 counts that element's sites, in the structure's order.", "The formation energy is relative to antiferromagnetic bcc Cr, ferromagnetic fcc Ni and fcc Cu.", "Our list of phases has no other structure of this formula, so none was compared.", "r²SCAN puts the magnetic metals Cr, Fe and Co too low in energy beside many of their compounds, so one that has been made can seem unstable, most of all where that element is among its competing phases. In our tests, the formation energies of CoSb, Co₂P, Zr₂Co, HfCo₂, FeGe, FeSi and Cr₃Si lay about 0.1 to 0.2 eV per atom above measured ones, but those of Pt's alloys with Cr or Fe (CrPt₃, FePt, FePt₃ and Fe₃Pt) lay about as far below.", "r²SCAN can give a metal moments that are too large, or that the real one lacks, and can choose the wrong order."], "caution": "Some of these results are doubtful; see the notes after them.", "structure": {"cell": {"a": 4.342, "b": 12.522, "c": 4.329, "beta": 109.1}, "sites": [["Cr", "4e", 0, 0.1478, 0.25], ["Ni", "4e", 0, 0.5494, 0.25], ["Ni", "4e", 0, 0.7497, 0.25], ["Ni", "4e", 0, 0.9499, 0.25], ["Cu", "4e", 0, 0.3524, 0.25]], "relaxed_in": "r²SCAN", "before_relaxation": {"source": "a calculated one from the Alexandria database", "space_group": "C2/c", "cell": {"a": 4.339, "b": 12.562, "c": 4.332, "beta": 108.6}, "sites": [["Cr", "4e", 0, 0.1459, 0.25], ["Ni", "4e", 0, 0.5519, 0.25], ["Ni", "4e", 0, 0.7504, 0.25], ["Ni", "4e", 0, 0.9504, 0.25], ["Cu", "4e", 0, 0.3509, 0.25]]}}, "values": {"formation_energy_eV_per_atom": 0.067, "energy_above_hull_meV_per_atom": 67, "cohesive_energy_eV_per_atom": 4.2, "band_gap_eV": 0.0, "states_at_fermi_level_per_eV_per_atom": 0.75, "unenhanced_sommerfeld_coefficient_mJ_per_K2_per_mol_of_atoms": 1.76, "density_g_per_cm3": 8.71, "volume_Å3_per_atom": 11.12, "magnetic_order": "antiferromagnetic", "kind_of_order_is_decided_in_this_method": true, "net_moment_μB_per_formula_unit": 0.0, "dimensions_of_bonding": 3, "is_polar": false, "nearest_neighbours_Å": {"Ni–Cu": 2.47, "Cr–Ni": 2.48, "Ni–Ni": 2.49}, "neighbours": {"Cr": "9 Ni at 2.48 to 2.52 Å and 3 Cu (2 at 2.51 and 1 at 2.56 Å) [cuboctahedron]", "Ni1": "3 Cu (1 at 2.47 and 2 at 2.49 Å), 7 Ni (2 at 2.49, 2 at 2.50 and 3 at 2.51 Å) and 2 Cr at 2.50 Å [cuboctahedron]", "Ni2": "4 Ni at 2.51 Å, 4 Cu (2 at 2.51 and 2 at 2.52 Å) and 4 Cr at 2.52 Å [cuboctahedron]", "Ni3": "3 Cr (1 at 2.48 and 2 at 2.49 Å), 2 Cu at 2.49 Å and 7 Ni (4 at 2.50 and 3 at 2.51 Å) [cuboctahedron]", "Cu": "9 Ni at 2.47 to 2.52 Å and 3 Cr (2 at 2.51 and 1 at 2.56 Å) [cuboctahedron]"}, "shortest_distances_of_other_pairs_Å": {"Cr–Cr": 3.59, "Cu–Cu": 3.59}, "lowest_mixture_of_other_formulas": [{"formula": "Ni", "share_of_atoms": 0.6}, {"formula": "Cr", "share_of_atoms": 0.2}, {"formula": "Cu", "share_of_atoms": 0.2}], "energy_above_that_mixture_meV_per_atom": 67}, "notes_on_the_results": {"notes": ["A non-collinear magnetic order, of which none was calculated, is likely to be lower."]}, "run_times": {"relaxation_and_ground_state": ["The learned potential PET-OMat, first guess at the structure, which DFT may not use (10 atoms): 8 s on 4 vCPUs (AMD EPYC).", "r²SCAN single point, 2 runs (10 atoms, spin-polarised): 77 s (450 k-points, light settings) and 89 s (108 k-points) on 16 vCPUs (Intel Xeon).", "r²SCAN relaxation, 4 runs (spin-polarised): from 21 s (10 atoms, 360 k-points, 5 steps) to 2.1 min (40 atoms, 100 k-points, 4 steps) on 16 vCPUs, summing to 3.9 min.", "r²SCAN single point (10 atoms, 450 k-points, light settings): 14 s on 4 vCPUs (Intel Xeon).", "r²SCAN single point, 22 runs (spin-polarised): from 7 s (10 atoms, 450 k-points, light settings) to 5.9 min (40 atoms, 120 k-points, light settings) on 16 vCPUs, summing to 22 min.", "r²SCAN single point with band energies, 3 runs (40 atoms, 200 k-points, spin-polarised): from 1.8 min (bands at 99 k-points) to 3.4 min (bands at 100 k-points) on 16 vCPUs, summing to 7.0 min.", "Together these used 9.6 vCPU-hours."]}}